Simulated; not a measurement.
{"formula": "MgAg6Sb", "space_group": "P4/mmm", "property": "Mössbauer parameters", "of": {"nucleus": "121Sb"}, "method": {"name": "r²SCAN", "program": "dft", "known_error": "In our tests its isomer shifts missed 16 measured ones by 0.5 mm/s on average, and its quadrupole couplings missed 83 measured ones of various elements, three of them Sb's, by 10% in the median."}, "notes": ["The parameters are for atoms at rest. Velocities are for the γ ray of 37.13 keV. The coupling is eQVzz, for the ground level's tabulated quadrupole moment Q of −543 mb (Stone, IAEA, INDC(NDS)-0833, 2021).", "The isomer shift is against InSb, from the density at the nucleus by a straight line that is fitted to the measured shifts of 16 sites. In our tests that line put InSb itself at +0.47 mm/s, and not at zero. How well it ranks similar crystals hasn't been tested.", "Spin–orbit coupling is left out, which can move the gradients at and beside Sb. In our tests it moved some heavy elements' by next to nothing, and Bi's in Bi₂Se₃ by over half."], "values": {"sites": {"Sb": {"isomer_shift_mm_per_s": -1.35, "quadrupole_coupling_mm_per_s": 5.9, "Vzz_1e21_V_per_m2": -13.5, "asymmetry": 0, "Vzz_axis": "along c"}}}, "structure": {"cell": {"a": 5.898, "c": 4.239}, "sites": [["Mg", "1a", 0, 0, 0], ["Ag", "2f", 0, 0.5, 0], ["Ag", "4k", 0.2426, 0.2426, 0.5], ["Sb", "1c", 0.5, 0.5, 0]], "relaxed_in": "r²SCAN", "starting_structure": "a calculated one from the Alexandria database"}, "ground_state": {"method": "r²SCAN", "program": "dft", "energy_above_hull_meV_per_atom": 85, "magnetic_order": "none"}, "notes_on_the_results": {"notes": ["By Löwdin's projections, Sb's valence shell holds 1.84 s and 4.01 p electrons, of which the p orbital along the axis of Vzz holds 1.42 electrons, and the two across it 1.29 each on average. These counts move charge from anions to cations, so they compare only between sites with like neighbours, and to about 0.03 electron. In our tests an imbalance of under 0.2 electron followed the gradient poorly. In a few test crystals an s electron was worth about −19 mm/s of shift, and a p electron +1."]}, "run_times": {"this_property": ["r²SCAN single point with electric field gradients (8 atoms, 2,548 k-points): 19 s on 16 vCPUs (AMD EPYC).", "r²SCAN single point with electric field gradients (8 atoms, 1,296 k-points): 30 s on 4 vCPUs (AMD EPYC).", "r²SCAN single point (8 atoms, 588 k-points): 26 s on 4 vCPUs (AMD EPYC).", "Together these used 8.8 vCPU-minutes."]}}